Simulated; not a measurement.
{"formula": "Sc2Ga2Te", "space_group": "R-3m", "property": "electric field gradients and quadrupole couplings", "method": {"name": "r²SCAN", "program": "dft", "known_error": "In our tests on 74 crystals, 83 quadrupole couplings of various elements lay typically 10% from the measured ones, and within 25% four times in five, though small ones can be far off."}, "notes": ["The gradients are for atoms at rest. Vzz is the tensor's principal value of largest size. A coupling is the size of eQVzz/h, for the isotope's tabulated quadrupole moment Q (Stone, IAEA, INDC(NDS)-0833, 2021).", "Spin–orbit coupling is left out, which can move the gradients at and beside Te. In our tests it moved some heavy elements' by next to nothing, and Bi's in Bi₂Se₃ by over half."], "caution": "Some of these results are doubtful; see the notes after them.", "structure": {"cell": {"a": 4.054, "c": 22.518}, "sites": [["Sc", "6c", 0, 0, 0.4156], ["Ga", "6c", 0, 0, 0.1828], ["Te", "3a", 0, 0, 0]], "relaxed_in": "r²SCAN", "starting_structure": "a guess, made by putting other elements into another crystal's structure, and relaxing or resizing it with learned potentials"}, "values": {"sites": {"Sc": {"Vzz_1e21_V_per_m2": 0.49, "asymmetry": 0.0, "isotope": "45Sc", "quadrupole_coupling_size_MHz": 2.61, "highest_NQR_line_MHz": 0.559}, "Ga": {"Vzz_1e21_V_per_m2": 0.69, "asymmetry": 0.0, "Vzz_axis": "along c", "isotope": "69Ga", "quadrupole_coupling_size_MHz": 2.83, "highest_NQR_line_MHz": 1.42}, "Te": {"Vzz_1e21_V_per_m2": 2.28, "asymmetry": 0.0}}}, "ground_state": {"method": "r²SCAN", "program": "dft", "energy_above_hull_meV_per_atom": 3, "magnetic_order": "none"}, "notes_on_the_results": {"notes": ["By Löwdin's projections, Ga's p orbital along the axis of Vzz holds 0.93 electrons, and the two across it 0.81 each on average. These counts move charge from anions to cations, so they compare only between sites with like neighbours, and to about 0.03 electron. In our tests an imbalance of under 0.2 electron followed the gradient poorly.", "At Sc and Te, a coarser mesh of k-points may change the gradient by up to a quarter, or by 0.04 × 10²¹ V/m² where it is small."]}, "run_times": {"this_property": ["r²SCAN single point with electric field gradients (5 atoms, 4,000 k-points): 6 s on 16 vCPUs (AMD EPYC).", "r²SCAN single point with electric field gradients (5 atoms, 2,048 k-points): 20 s on 4 vCPUs (AMD EPYC).", "r²SCAN single point (5 atoms, 864 k-points): 14 s on 4 vCPUs (AMD EPYC).", "Together these used 3.9 vCPU-minutes."]}}